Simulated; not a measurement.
{"formula": "Tl2TeBr6", "space_group": "P4/mnc", "property": "Seebeck coefficient against doping and temperature", "of": {"carriers": "holes"}, "method": {"name": "Boltzmann equation at a constant relaxation time, on HSE06's bands with spin–orbit coupling, as our own script fitted them to its levels and r²SCAN's", "program": "The DFT code and BoltzTraP2 26.3.1", "known_error": "In our only tests with gaps over 1 eV in r²SCAN, on three oxides and TiCoSb, whose gaps reach 2.2 eV, it fell short of all 14 measured coefficients, typically by a third. Our checks add no k-points between the lines that a note describes, so a value can occasionally be off by several times what they show, above all where many bands cross near an edge, as in a supercell."}, "notes": ["Each mass is that of one parabolic band with as many holes and the same conductivity or Seebeck coefficient.", "The values without an axis are for grains of all orientations side by side.", "While one sign of carrier conducts, the coefficient depends on how the relaxation time changes with energy, and not on its length. The second set of values has scattering in proportion to the density of states, which in doped crystals missed measurements by more, nearly always falling short, and sometimes had the wrong sign.", "The highest power factor is sought among the dopings of 10¹⁷ to 10²¹ per cm³ that give the coefficient the carriers' own sign, and leave the Fermi level within 0.5 eV of the gap.", "Doping only moves the Fermi level in the static crystal's bands, which is crude at 10²¹ per cm³. Phonon drag and polarons are left out, and whether the crystal can be so doped or so heated isn't calculated.", "The remaining notes are on the crystal's structure and ground state.", "Without spin–orbit coupling, the gap in r²SCAN+rVV10 of a halide of Tl or Pb is typically about 10% too narrow.", "With spin–orbit coupling a gap in r²SCAN+rVV10 is usually too narrow, so it needn't be nearer the real one than the gap without."], "values": {"net_doping_per_cm3": [1e+18, 1e+19, 1e+20, 1e+21], "seebeck_coefficient_microvolt_per_K": {"300 K": [729, 531, 332, 134], "600 K": [770, 572, 373, 170], "900 K": [784, 585, 386, 181]}, "seebeck_coefficient_with_scattering_by_density_of_states_microvolt_per_K": {"300 K": [731, 532, 335, 152], "600 K": [809, 611, 413, 218], "900 K": [834, 636, 437, 236]}, "seebeck_coefficient_by_axis_microvolt_per_K": {"a": {"300 K": [725, 526, 328, 128], "600 K": [764, 566, 367, 164], "900 K": [778, 580, 381, 176]}, "c": {"300 K": [null, null, null, 149], "600 K": [783, 584, 386, 182], "900 K": [794, 596, 396, 191]}}, "conductivity_over_relaxation_time_1e18_per_ohm_m_s": {"300 K": [0.0081, 0.081, 0.8, 7.6], "600 K": [0.0071, 0.071, 0.71, 6.7], "900 K": [0.0064, 0.064, 0.64, 6.1]}, "conductivity_over_relaxation_time_by_axis_1e18_per_ohm_m_s": {"a": {"300 K": [0.0086, 0.086, 0.85, 7.9], "600 K": [0.0072, 0.072, 0.71, 6.7], "900 K": [0.0063, 0.063, 0.63, 5.9]}, "c": {"300 K": [null, null, null, 7.1], "600 K": [0.0069, 0.069, 0.69, 6.8], "900 K": [0.0066, 0.066, 0.66, 6.5]}}, "fermi_level_below_the_valence_band_top_eV": {"300 K": [-0.17, -0.11, -0.04, 0.03], "600 K": [-0.37, -0.25, -0.13, 0.01], "900 K": [-0.58, -0.41, -0.23, -0.03]}, "conductivity_mass_in_electron_masses": {"300 K": [3.5, 3.5, 3.5, 3.7], "600 K": [4.0, 4.0, 4.0, 4.2], "900 K": [4.4, 4.4, 4.4, 4.6]}, "seebeck_mass_in_electron_masses": {"300 K": [6.2, 6.2, 6.1, 5.2], "600 K": [4.3, 4.3, 4.2, 3.7], "900 K": [3.2, 3.2, 3.1, 2.7]}, "highest_power_factor_over_relaxation_time_1e10_W_per_m_K2_s": {"300 K": 15, "600 K": 20, "900 K": 20}, "doping_at_that_power_factor_per_cm3": {"300 K": 6e+20, "600 K": 8e+20, "900 K": 9e+20}, "seebeck_coefficient_at_that_power_factor_microvolt_per_K": {"300 K": 180, "600 K": 191, "900 K": 196}, "gap_of_these_bands_eV": 2.44}, "structure": {"cell": {"a": 7.28, "c": 10.987}, "sites": [["Tl", "4d", 0, 0.5, 0.25], ["Te", "2a", 0, 0, 0], ["Br", "4e", 0, 0, 0.2476], ["Br", "8h", 0.2052, 0.3097, 0]], "relaxed_in": "r²SCAN+rVV10", "starting_structure": "a measured one from the Crystallography Open Database"}, "ground_state": {"method": "r²SCAN+rVV10", "program": "dft", "energy_above_hull_meV_per_atom": 0, "magnetic_order": "none"}, "notes_on_the_results": {"notes": ["The bands are r²SCAN's, corrected by a fit to HSE06's own levels at 34 k-points. Near the edges the fit misses a point that is left out of it by about 1 meV, on average.", "The bands have a gap of 2.44 eV, against a gap of 2.05 eV in r²SCAN with spin–orbit coupling.", "Within 0.3 eV of their top, the valence bands have maxima at M (one valley, shared by 2 bands) and at Γ (one valley). Valleys with a barrier of under 15 meV between them count as one. Where two bands cross, the interpolation can make the crossing look like a valley.", "The sums count the calculated bands' states within 1.2 eV of the band edges, with BoltzTraP2's limit on the Fermi function's argument (fd._FD_XMAX) set to 60. For the second set, our script finds the mean squared velocity at each energy in bins of 0.005 meV, on up to eight randomly shifted k-meshes.", "BoltzTraP2 interpolated the bands from 423 k-points that symmetry leaves distinct, and misses further points near the edges by about 1 meV. The crystal's lattice planes lie up to 11.0 Å apart, so each k-point near a band edge was put on a line of 16 across the zone, at right angles to those planes. As a check, the sums were repeated with lines of half as many, and with a Fourier series that is smoother from one line to the next, each time with other random shifts. That changes the given tables of Seebeck coefficients and conductivities by 5% or less, with a coefficient's size taken as at least 86 μV/K and at most 500. Any that it changes by over 5%, or doesn't give, is null, as is an axis's coefficient wherever its conductivity is. So is any mass or power factor that rests on one, or itself changes by over 10%, or whose best doping isn't settled."]}, "run_times": {"this_property": ["r²SCAN single point, 2 runs (18 atoms): 21 s (64 k-points) and 40 s (36 k-points) on 4 vCPUs (Intel Xeon).", "r²SCAN single point with band energies, 2 runs (18 atoms, 36 k-points): 9 s (bands at 20 k-points) and 16 s (bands at 29 k-points) on 16 vCPUs.", "r²SCAN single point with band energies, 3 runs (18 atoms, 36 k-points, bands at 10 k-points): 17 to 19 s each on 4 vCPUs (Intel Xeon), summing to 54 s.", "r²SCAN+SOC single point with band energies, 5 runs (18 atoms, 36 k-points): from 18 s (bands at 4 k-points) to 2.4 min (bands at 86 k-points) on 16 vCPUs, summing to 4.7 min.", "Gaussian-process model of a hybrid's correction to the bands, 3 runs: 2 s each on 4 vCPUs (AMD EPYC), summing to 6 s.", "HSE06+SOC single point with band energies, 3 runs (18 atoms, 8 k-points, light settings): from 1.7 min to 2.5 min (both of those: bands at 9 k-points) on 32 vCPUs (Intel Xeon), summing to 6.2 min.", "r²SCAN+SOC single point with band energies, 4 runs (18 atoms, 36 k-points): from 81 s (bands at 79 k-points) to 3.7 min (bands at 78 k-points) on 16 vCPUs (Intel Xeon), summing to 9.8 min.", "BoltzTraP2, band interpolation and Boltzmann transport, 3 runs (18 atoms, 16 bands): from 10 s (224 irreducible k-points) to 13 s (423 irreducible k-points) on 4 vCPUs (AMD EPYC), summing to 35 s.", "BoltzTraP2, band interpolation and search for valleys (18 atoms, 16 bands, 116 irreducible k-points): 3 s on 4 vCPUs (AMD EPYC).", "Together these used 7.4 vCPU-hours."]}}